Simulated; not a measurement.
{"formula": "LiMnO4", "space_group": "Cmcm", "property": "relaxed structure and formation energy", "method": {"name": "r²SCAN", "program": "dft", "known_error": "On oxides and halides in our tests, it missed measured formation enthalpies by 0.07 eV per atom and volumes by 1% on average. Its competing phases and elements may have used any of our builds. Put on one zero, their energies agreed within 0.13 meV per atom in nine of ten, but about one magnetic run in fifty ended in another state."}, "notes": ["A learned potential took the relaxation's first steps, and DFT finished it. No distortion of lower symmetry was looked for, except any that an order of spins or orbitals brings, so the crystal may be unstable against one.", "The hull is built from a list of measured and predicted phases of these elements, in the same method. Most of those were relaxed by a learned potential and then loosely by DFT, which in a few left the potential's cell as it was.", "In our tests the cohesive energies of 22 transition metals missed by 0.4 eV per atom on average, and a compound carries its elements' errors in proportion.", "A label such as O1 counts that element's sites, in the structure's order.", "The formation energy is relative to bcc Li, antiferromagnetic δ-Mn (lower in r²SCAN than its usual form) and O₂ molecules.", "The gap in r²SCAN is typically 20 to 30% too narrow, by our tests."], "values": {"formation_energy_eV_per_atom": -1.503, "energy_above_hull_meV_per_atom": 146, "cohesive_energy_eV_per_atom": 4.2, "band_gap_eV": 1.68, "gap_is_direct": false, "least_direct_gap_eV": 1.72, "density_g_per_cm3": 2.93, "volume_Å3_per_atom": 11.88, "magnetic_order": "none", "dimensions_of_bonding": 3, "is_polar": false, "nearest_neighbours_Å": {"Mn–O": 1.58, "Li–O": 2.08}, "neighbours": {"Li": "6 O (2 at 2.08 and 4 at 2.13 Å) [LiO₆ octahedron, angles 83 to 97°]", "Mn": "4 O (2 at 1.58 and 2 at 1.61 Å) [MnO₄ tetrahedron]", "O1": "1 Mn at 1.58 Å and 1 Li at 2.08 Å", "O2": "1 Mn at 1.61 Å and 2 Li at 2.13 Å"}, "shortest_distances_of_other_pairs_Å": {"Li–Li": 3.15, "Li–Mn": 3.36, "Mn–Mn": 3.93}, "lowest_mixture_of_other_formulas": [{"formula": "Li4Mn5O12", "space_group": "C2/c", "share_of_atoms": 0.583, "formation_energy_eV_per_atom": -2.17, "structure_is_from": "the Materials Project"}, {"formula": "O2", "space_group": "C2/m", "share_of_atoms": 0.25, "formation_energy_eV_per_atom": -0.028, "structure_is_from": "the Materials Project"}, {"formula": "Li2MnO3", "space_group": "C2/m", "share_of_atoms": 0.167, "formation_energy_eV_per_atom": -2.255, "structure_is_from": "the Materials Project"}], "energy_above_that_mixture_meV_per_atom": 146}, "measured": ["Measured at an unlisted temperature: a = 5.514 Å, b = 8.398 Å and c = 6.359 Å (Hoppe et al., Zeitschrift für anorganische und allgemeine Chemie, 1999; COD 1514003). The relaxed volume is 3.2% smaller. In the measured cell, the relaxed fractional coordinates put every atom within 0.03 Å of its measured place.", "Measured: volume 12.27 Å³/atom (diffraction)."], "structure": {"cell": {"a": 5.464, "b": 8.282, "c": 6.301}, "sites": [["Li", "4a", 0, 0, 0], ["Mn", "4c", 0, 0.3581, 0.25], ["O", "8f", 0, 0.2484, 0.0447], ["O", "8g", 0.2409, 0.4702, 0.25]], "relaxed_in": "r²SCAN", "before_relaxation": {"source": "a measured one from the Crystallography Open Database", "space_group": "Cmcm", "cell": {"a": 5.514, "b": 8.398, "c": 6.359}, "sites": [["Li", "4a", 0, 0, 0], ["Mn", "4c", 0, 0.3601, 0.25], ["O", "8f", 0, 0.2496, 0.044], ["O", "8g", 0.2438, 0.4719, 0.25]]}}, "notes_on_the_results": {"notes": ["Through its 6 O, Li shares edges with 2 Li, and corners with 6 Mn. Through its 4 O, Mn shares corners with 6 Li.", "Another structure of this formula, one built by analogy in space group Pnma, lies 46 meV per atom above the crystal.", "The relaxed crystal is itself among the listed phases, one from the Materials Project, and the Materials Project or the COD lists a sample in its space group.", "No moments survive from a start with parallel spins.", "The band gap is indirect, from Γ to the zone-boundary point k = (0, 1, 0). The least direct gap lies at the zone-boundary point k = (0, 1, 0). Here k is in the reciprocal axes of the conventional cell."]}, "run_times": {"relaxation_and_ground_state": ["r²SCAN single point, 2 runs (12 atoms): 11 s (60 k-points, spin-polarised) and 13 s (288 k-points) on 4 vCPUs (AMD EPYC).", "r²SCAN relaxation (12 atoms, 60 k-points, 8 steps): 11 s on 4 vCPUs (AMD EPYC).", "r²SCAN single point with band energies, 2 runs (12 atoms, 60 k-points): 7 s (bands at 8 k-points) and 12 s (bands at 91 k-points) on 4 vCPUs (AMD EPYC).", "Together these used 3.6 vCPU-minutes."]}}